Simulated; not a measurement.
{"formula": "Sr3Ag2", "space_group": "R-3", "property": "orbital make-up of the electronic states", "method": {"name": "r²SCAN, with Löwdin's projections of the states", "program": "our DFT code", "known_error": "In our tests on 61 crystals, our DFT code and VASP agreed within 0.05 eV on a centre and 1 point on a share nine times in ten, but another choice of orbitals often changes a share by 10 to 60% of itself, and typically moves a centre by 0.1 eV, or by 0.3 for an early metal's d and 0.7 for a metal's p."}, "notes": ["Our DFT code projects the states on free atoms' orbitals, made orthogonal by Löwdin's method, and our own script averages over energy, so counts and shares are approximate.", "A shell's centre is the mean energy of the middle 80% of its filled states, over all its element's atoms, and its marks are the means around their 10% and 90% points. Its count includes its share of the bonds, so a formally empty shell has one too.", "Energies are from the Fermi level, and states are counted down to −12 eV. A shell may have gaps between its marks, so its centre is a mean and needn't be a level. Weight in a distant band can pull a mark far out, and the centre too.", "Densities of states are of both spins, and are converged to about 5%, except beside narrow peaks and in dips. Those at the Fermi level are averaged over about 0.1 eV, so beside a steep edge they take in its tail.", "The rest of the states lies in shells that aren't named, such as most elements' outer s, or in no orbital, as between the atoms. Most metals' empty p shells aren't projected on, so their neighbours' counts and shares take in part of that weight.", "The empty d shell of Sr is projected on for the shares, and not for the counts.", "The d shell of Sr is wide enough to take in part of the neighbours' states, so its weight at the Fermi level can be too high."], "caution": "The crystal's structure or ground state is in some doubt; see the notes after the results.", "structure": {"cell": {"a": 10.006, "c": 18.578}, "sites": [["Sr", "3a", 0, 0, 0], ["Sr", "6c", 0, 0, 0.2067], ["Sr", "18f", 0.0191, 0.2598, 0.5943], ["Ag", "18f", 0.0259, 0.6006, 0.5618]], "relaxed_in": "r²SCAN", "starting_structure": "a measured one from the Crystallography Open Database"}, "values": {"filled_shells": {"Ag 4d": {"electrons_per_atom": 9.9, "centre_eV": -5.01, "lower_mark_eV": -5.4, "upper_mark_eV": -4.7}}, "states_at_the_fermi_level_per_eV_per_atom": 0.65, "mean_states_per_eV_per_atom_in_ranges_from_the_fermi_level": {"−1.5 to 0 eV": 0.47, "−0.3 to 0 eV": 0.63, "0 to 0.3 eV": 0.8, "0 to 1.5 eV": 1.04}, "shares_at_the_fermi_level_percent": {"Sr 4d": 61, "Ag 4d": 2, "the rest": 37}, "states_at_the_fermi_level_per_eV_per_atom_of_its_element": {"Sr 4d": 0.66, "Ag 4d": 0.025}}, "ground_state": {"method": "r²SCAN", "program": "our DFT code", "energy_above_hull_meV_per_atom": 0, "magnetic_order": "none"}, "notes_on_the_results": {"notes": ["Within 1.5 eV of the Fermi level the density of states, per eV and atom and averaged over about 0.1 eV, is highest (1.24) at +1.20 eV. Within 1.5 eV of the Fermi level it is lowest (0.38) at −1.40 eV.", "The remaining notes are on the crystal's structure and ground state.", "Learned potentials relaxed some other structures of this formula and put them higher, and DFT didn't calculate them, so one may still be lower."]}, "run_times": {"this_property": ["Our DFT code, r²SCAN single point with density of states, 2 runs (15 atoms, 5×5×5 k-mesh, 9×9×9 k-mesh for the density of states): 65 s each on 16 vCPUs (AMD EPYC).", "Of these, the runs added for the analysis of the shells (methods run: r²SCAN) used 17 vCPU-minutes.", "Of these, the runs added for the analysis of the Fermi level (methods run: r²SCAN) used 17 vCPU-minutes.", "A calculation may also rest on runs that weren't added for it."]}}